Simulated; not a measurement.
{"formula": "Sr2AuIn5", "space_group": "Cmcm", "property": "Bader charges", "method": {"name": "r²SCAN, with Bader's analysis of the density", "program": "our DFT code", "known_error": "In our tests on over 100 crystals, our DFT code's and VASP's mean charges of an element differed by 0.01 e in the median, and by about 0.3 e at most, in perchlorates, where our DFT code's match a calculation with all the electrons."}, "notes": ["Sites are numbered by element in the order of the structure's list, and are given only where an element's atoms differ by 0.05 e or more.", "A Bader charge is not an oxidation state: in a salt it's usually smaller, and in an alloy it also counts how the atoms share the space.", "Our own script averages the atoms' charges, and gives any maximum of the density on a bond between two like atoms of a non-metal or metalloid to those atoms.", "Electrons between the atoms, as in an electride, count as an atom's unless the density has a maximum there.", "The values leave out spin–orbit coupling."], "structure": {"cell": {"a": 4.78, "b": 18.418, "c": 10.229}, "sites": [["Sr", "4a", 0, 0, 0], ["Sr", "4c", 0, 0.1931, 0.25], ["Au", "4c", 0, 0.5561, 0.25], ["In", "4c", 0, 0.4094, 0.25], ["In", "8f", 0, 0.192, 0.6049], ["In", "8f", 0, 0.357, 0.5321]], "relaxed_in": "r²SCAN", "starting_structure": "a calculated one from the Alexandria database"}, "values": {"mean_charges_e": {"Sr": 1.39, "Au": -1.27, "In": -0.3}, "charges_of_unlike_sites_e": {"Sr1": 1.43, "Sr2": 1.36, "In1": -0.09, "In2": -0.38, "In3": -0.33}, "mean_basin_volumes_Å3": {"Sr": 21.2, "Au": 37.1, "In": 29.1}}, "ground_state": {"method": "r²SCAN", "program": "our DFT code", "energy_above_hull_meV_per_atom": 57, "magnetic_order": "none"}, "run_times": {"this_property": ["Our DFT code, r²SCAN single point with Bader charges (16 atoms, 270 k-points): 19 s on 16 vCPUs (AMD EPYC)."]}}